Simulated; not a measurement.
{"formula": "Au2Al2Bi", "space_group": "I4/mmm", "property": "optical response and colour of a metal", "method": {"name": "r²SCAN", "program": "dft", "known_error": "In our tests on 21 metals, its reflectance near 633 nm missed the measured one by 4 percentage points in the median, but by 19 to 28 in copper, TiN and AuAl₂, and in an earlier test by 38 in VN."}, "notes": ["The spectrum is that of independent particles, without local fields or spin–orbit coupling. The free electrons' damping isn't calculated, but taken as 0.1 eV. The transitions between bands are smeared by 0.1 eV, and their lifetimes, which would smooth peaks and dips, are left out.", "A reflectance is a flat surface's at normal incidence, and the colour is that of its mirror reflection in daylight. They and ε are means over polarisations. The film is free-standing and has that mean ε, and the sunlight is AM1.5G. The sphere is far smaller than the wavelength, and a value for a range is a mean over photon energy.", "r²SCAN puts the filled d bands of Au too high, so any transitions from them begin too low, in a true metal by some tenths of an eV.", "The lowest plasmon is taken as the first energy at which ε₁ rises through zero with an ε₂ under 2, or under 5 if that zero is sharp. The strongest peak of energy loss can lie far higher. Over 8 eV ε₁ often grazes zero, so the plasmon can be many eV wide, and another zero could have counted. Its energy hasn't been tested against measurement."], "values": {"unscreened_plasma_energy_of_free_electrons_eV": 7.02, "least_unscreened_plasma_energy_over_polarisations_eV": 5.79, "polarisation_of_plasmon_and_onset": "across c", "lowest_plasmon_eV": 11.37, "interband_onset_eV": null, "reflectance_percent": {"450 nm": 70, "550 nm": 70, "633 nm": 73, "650 nm": 74}, "permittivity_at_633_nm": {"ε1": -20, "ε2": 22}, "interband_ε2": {"0.5 eV": 60, "0.75 eV": 73, "1 eV": 63, "1.25 eV": 43, "1.5 eV": 32, "2 eV": 20, "3 eV": 13, "5 eV": 4.9}, "plasmonic_quality_−ε1/ε2_at_633_nm": 0.9, "colour_CIELAB": {"L*": 87, "a*": 1, "b*": 1, "C*": 1}, "sunlight_absorbed_by_an_opaque_piece_percent": 25, "daylight_through_a_10_nm_film_percent": 18, "width_of_hyperbolic_range_eV": 0.0, "absorption_of_a_small_sphere_in_water_um2_per_um3": {"400 to 700 nm": 11, "700 to 1350 nm": 2.7}, "mean_interband_ε2_from_800_to_2500_nm": 55}, "structure": {"cell": {"a": 4.101, "c": 11.934}, "sites": [["Au", "4e", 0, 0, 0.3801], ["Al", "4d", 0, 0.5, 0.25], ["Bi", "2a", 0, 0, 0]], "relaxed_in": "r²SCAN", "starting_structure": "a calculated one from the Alexandria database"}, "ground_state": {"method": "r²SCAN", "program": "dft", "energy_above_hull_meV_per_atom": 105, "magnetic_order": "none"}, "notes_on_the_results": {"notes": ["The free electrons' plasma energy is 7.02 eV (7.6 across c and 5.8 along c). The plasmon is given for light polarised across c, where the crystal conducts best. With the transitions between bands, the lowest plasmon lies at 11.37 eV, where that polarisation's ε₁ rises through zero and ε₂, with the free electrons' part, is 1.3.", "Up to 8 eV, the mean ε₂ of the transitions between bands has a local peak of 73 at 0.7 eV. For light polarised across c, the ε₂ of the transitions between bands is already over 1 at 0.3 eV, the lowest energy that is looked at, so no onset is given. A clear window, in which it stays under 1 just above the plasmon, is looked for only where the plasmon lies under 5 eV.", "At 633 nm, by axis, ε is −25 + 23i across c and −7.8 + 19i along c. Depending on the polarisation, it reflects 79% across c and 62% along c, a contrast of 17 points.", "The absorption of a small sphere of it in water has no strong, clear peak between 0.5 and 5 eV, but rises to 107 μm² per μm³ by 5 eV. The sphere's plasmon needs ε₁ near −3.5 and a small ε₂."]}, "run_times": {"this_property": ["r²SCAN single point with independent-particle optics (5 atoms, 576 k-points, 61 bands, k·p interpolation between the k-points): 40 s on 4 vCPUs (AMD EPYC)."]}}